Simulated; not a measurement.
{"formula": "Sc2Co3Ga", "space_group": "P6_3/mmc", "property": "magnetic ground state among collinear orders", "method": {"name": "r²SCAN", "program": "dft", "known_error": "On metals of V to Ni other than oxides and halides in our tests, it told rightly whether a magnet has a net moment or is an antiferromagnet in 82 of 96, made strong magnets' net moments 14% too large on average, and gave moments to 13 of 22 that have no magnetic order. Its competing phases and elements may have used any of our builds. Put on one zero, their energies agreed within 0.13 meV per atom in nine of ten, but about one magnetic run in fifty ended in another state."}, "notes": ["The moments are spins alone, and a site's is that within a sphere whose radius is about 0.4 of its atom's shortest bond.", "Moments that are too large can reverse the polarisation's sign, as they do in iron.", "In our tests r²SCAN made most magnetic metals' net moments too large, a few by over half. A weak moment can be several times too large, and even a large one may not be real."], "caution": "Some of these results are doubtful; see the notes after them.", "values": {"magnetic_order": "ferromagnetic", "kind_of_order_is_decided_in_this_method": true, "net_moment_μB_per_formula_unit": 3.74, "magnetisation_T": 0.5, "site_moments_μB": {"Sc": -0.29, "Co": 1.67}, "spin_polarisation_at_fermi_level_percent": -61, "list_of_orders": [{"order": "parallel spins", "energy_meV_per_magnetic_atom": 0}, {"order": "spins opposed in none of the Co–Co pairs at 2.38 Å, none at 2.56 Å and half at 4.38 Å", "energy_meV_per_magnetic_atom": 8.0}, {"order": "spins opposed in none of the Co–Co pairs at 2.38 Å, none at 2.56 Å and all at 4.38 Å", "energy_meV_per_magnetic_atom": 11.1}, {"order": "spins opposed in none of the Co–Co pairs at 2.38 Å, 2/3 at 2.56 Å and 2/3 at 4.38 Å", "energy_meV_per_magnetic_atom": 80}]}, "structure": {"cell": {"a": 4.941, "c": 8.243}, "sites": [["Sc", "4f", "1/3", "2/3", 0.0693], ["Co", "6h", 0.8271, 0.6542, 0.25], ["Ga", "2a", 0, 0, 0]], "relaxed_in": "r²SCAN", "starting_structure": "a calculated one from the Open Quantum Materials Database"}, "ground_state": {"method": "r²SCAN", "program": "dft", "energy_above_hull_meV_per_atom": 0}, "notes_on_the_results": {"notes": ["By their coarse meshes of k-points, the list's energies can be several meV off.", "The polarisation is averaged over about 0.1 eV, and is negative since it favours the minority spin.", "The opposed moments on Sc are too small to count in the order's name, and over 0.5 μB they would make it ferrimagnetic.", "This is the lowest state found from 11 collinear starts. The list's distances and energies, per Co, are from rougher runs with fewer k-points, on the structure relaxed from parallel spins. With the two compared states relaxed and with the full k-points, the best other state lies 7.8 meV per Co higher. The list leaves out further states, from +84 up."]}}